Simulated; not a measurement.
{"formula": "Sr2NH", "space_group": "Fd-3m", "property": "Bader charges", "method": {"name": "r²SCAN, with Bader's analysis of the density", "program": "our DFT code", "known_error": "In our tests on over 100 crystals, our DFT code's and VASP's mean charges of an element differed by 0.01 e in the median, and by about 0.3 e at most, in perchlorates, where our DFT code's match a calculation with all the electrons."}, "notes": ["A Bader charge is not an oxidation state: in a salt it's usually smaller, and in an alloy it also counts how the atoms share the space.", "Our own script averages the atoms' charges, and gives any maximum of the density on a bond between two like atoms of a non-metal or metalloid to those atoms.", "The remaining notes are on the crystal's structure and ground state.", "The gap in r²SCAN is typically 20 to 30% too narrow, by our tests."], "values": {"mean_charges_e": {"Sr": 1.39, "N": -1.99, "H": -0.8}, "mean_basin_volumes_Å3": {"Sr": 20.1, "N": 21.7, "H": 16.8}}, "structure": {"origin_choice": 2, "cell": {"a": 10.798}, "sites": [["Sr", "32e", 0.2391, 0.2391, 0.2391], ["N", "16c", 0, 0, 0], ["H", "16d", 0.5, 0.5, 0.5]], "relaxed_in": "r²SCAN", "starting_structure": "a calculated one from the Open Quantum Materials Database"}, "ground_state": {"method": "r²SCAN", "program": "our DFT code", "energy_above_hull_meV_per_atom": 0, "magnetic_order": "none"}, "run_times": {"this_property": ["Our DFT code, r²SCAN single point with Bader charges (16 atoms, 5×5×5 k-mesh): 16 s on 4 vCPUs (Intel Xeon)."]}}